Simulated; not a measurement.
{"series": "XPS lines: the vacancy at site 204 in a stack of SiO₂ on Si(001) (model 3), and in stacks of the same bonding, by the stack's biaxial strain", "what_changes": "the stack's biaxial strain. The atom with the hole differs too, as each member says", "about": "These values are gathered from the members' own records, and the series may have further members that aren't given here. A pair of members is compared in the methods that have both. The methods disagree on it if two put it in opposite orders, each by more than any stated margin, and it's otherwise too close to tell if one is within that margin. Signs are counted likewise. A percentage is null where the mean size is within the margin. Agreement between methods doesn't show that they're right.", "quantities": [{"quantity": "the change that the defect makes in an atom's O 1s binding energy, in eV, with the defect in charge 0", "methods_and_checks": ["XPS binding energies by ΔSCF in VASP 6.6.1, with plane waves to 420 eV and PAW potentials, in the screened hybrid HSE06, the meta-GGA r²SCAN and the GGA PBEsol, each self-consistent. A binding energy is the total energy with one core electron taken from one atom, less the ground state's, with the atoms held. The valence electrons relax about the hole. The hole is spherical and has no spin, and the other core electrons are frozen, so there are no multiplets, spin–orbit splittings, satellites or widths. The structures were relaxed beforehand in our DFT code's HSE06. The runs have the one k-point (¼, ¼, ¼). The electron leaves the cell, and the hole's periodic images are removed by this study's own solution of Komsa and Pasquarello's model, with the layers' calculated optical permittivities. That leaves a lone hole at its nearest interface, with the thick layer on each side going on for ever, and with any layer of under 8.5 Å between them as it is. No layer has free carriers. The defect has the lowest form that a search found near its site, from starts that were built by rule or proposed by learned potentials. It's named as it was built, and its bonds show what it became. Only a few of the added and near atoms have a hole. Most near ones were picked for a bond to an added atom or for the largest change of their potential in our DFT code, so they aren't typical. Each charge has the spin that a search for lower electronic states found in our DFT code, and keeps it with the hole. Of the charges that stayed at the defect, those given are up to three that HSE06 has lowest as the Fermi level crosses the gap of Si, with the one at its top, and the neutral one of a bare O vacancy. None under −4 was tried, and those over +4 only for some impurities and added protons. The defect's own images are removed by that model too, with static permittivities, and its cell is lined up with the clean stack at the far atoms. Each binding energy is calculated as a difference from the same line in a gas, and put on an absolute scale by the measured O 1s at 539.9 eV in H₂O (as given in Huang, J. Chem. Theory Comput., 20, 7990, 2024). A shift uses no measured value. The valence edge of Si is its bulk's, at the layer's middle in the clean stack, in each functional's own bands, and a crystal's includes spin–orbit coupling. Its distance from this cell's last filled level is our DFT code's, with r²SCAN's for PBEsol. A measurement from the Fermi level is higher by that level's height over the edge. Against measurements, this study's HSE06 values (r²SCAN's at metals) were off on average by 0.32 eV (28.4%) in 55 shifts of atoms at interfaces or defects (with the right sign in 50 of the 51 of 0.3 eV or more), 0.33 eV (12.1%) in 16 shifts between layers (with the right sign in 16 of the 16 of 0.3 eV or more) and 0.42 eV (42% of a typical shift of 1 eV) in 38 lines counted from another element's or from a metal's Fermi level. Our marks are 25% with nine right signs in ten for each of the first two groups, and 0.5 eV for the third. By those, the first misses. Without GeO₂'s values, whose miss led us to change Ge's PAW file, the first group was 0.29 eV (26.6%) off, and the first misses. 49 more measured values have no calculated one. A measured peak's assignment to a bonding is itself often inferred, and some were measured on another shell, as Ga's and Ge's 3d. Of the shifts in the first two groups, O's 12 were 0.50 eV (32.1%) off. As a test of the frozen core, HSE06's shifts between gas molecules were set against all-electron ΔSCF in PySCF: O 1s was, on average over 15 shifts, 0.02 eV (1%) off. Each value is one atom's, in one small model, and atoms of one bonding differ by a few tenths of an eV in a glass. The core is frozen but for the hole."], "members": [{"member": "+1.5%: a vacancy of O (built at O204), 2.6 Å into the amorphous SiO₂ from interface 1: O192, 2.5 Å from the defect's centre, with bonds to two Si", "HSE06": -0.33, "r²SCAN": -0.33, "PBEsol": -0.32}, {"member": "-1.5%: a vacancy of O (built at O204), 2.7 Å into the amorphous SiO₂ from interface 1: O192, 2.5 Å from the defect's centre, with bonds to two Si", "HSE06": -0.3, "r²SCAN": -0.3, "PBEsol": -0.3}, {"member": "0%: a vacancy of O (built at O204), 2.7 Å into the amorphous SiO₂ from interface 1: O192, 2.5 Å from the defect's centre, with bonds to two Si", "HSE06": -0.32, "r²SCAN": -0.32, "PBEsol": -0.31}], "agreement": {"margin": 0.1, "all methods": {"on_each_member's_sign": {"agree": 3, "disagree": 0}, "on_each_pair's_order": {"agree": 0, "disagree": 0, "too_close_to_tell": 3}}, "r²SCAN against HSE06": {"on_each_member's_sign": {"agree": 3, "disagree": 0}, "on_each_pair's_order": {"agree": 0, "disagree": 0, "too_close_to_tell": 3}, "mean_difference": 0.0, "mean_absolute_difference_as_percent_of_the_mean_size": 0.0, "mean_absolute_difference_in_changes_between_members_as_percent_of_their_mean_size": null}, "PBEsol against HSE06": {"on_each_member's_sign": {"agree": 3, "disagree": 0}, "on_each_pair's_order": {"agree": 0, "disagree": 0, "too_close_to_tell": 3}, "mean_difference": 0.00667, "mean_absolute_difference_as_percent_of_the_mean_size": 2.1, "mean_absolute_difference_in_changes_between_members_as_percent_of_their_mean_size": null}}}, {"quantity": "the change that the defect makes in an atom's Si 2p binding energy, in eV, with the defect in charge 0", "methods_and_checks": ["XPS binding energies by ΔSCF in VASP 6.6.1, with plane waves to 420 eV and PAW potentials, in the screened hybrid HSE06, the meta-GGA r²SCAN and the GGA PBEsol, each self-consistent. A binding energy is the total energy with one core electron taken from one atom, less the ground state's, with the atoms held. The valence electrons relax about the hole. The hole is spherical and has no spin, and the other core electrons are frozen, so there are no multiplets, spin–orbit splittings, satellites or widths. The structures were relaxed beforehand in our DFT code's HSE06. The runs have the one k-point (¼, ¼, ¼). The electron leaves the cell, and the hole's periodic images are removed by this study's own solution of Komsa and Pasquarello's model, with the layers' calculated optical permittivities. That leaves a lone hole at its nearest interface, with the thick layer on each side going on for ever, and with any layer of under 8.5 Å between them as it is. No layer has free carriers. The defect has the lowest form that a search found near its site, from starts that were built by rule or proposed by learned potentials. It's named as it was built, and its bonds show what it became. Only a few of the added and near atoms have a hole. Most near ones were picked for a bond to an added atom or for the largest change of their potential in our DFT code, so they aren't typical. Each charge has the spin that a search for lower electronic states found in our DFT code, and keeps it with the hole. Of the charges that stayed at the defect, those given are up to three that HSE06 has lowest as the Fermi level crosses the gap of Si, with the one at its top, and the neutral one of a bare O vacancy. None under −4 was tried, and those over +4 only for some impurities and added protons. The defect's own images are removed by that model too, with static permittivities, and its cell is lined up with the clean stack at the far atoms. Each binding energy is calculated as a difference from the same line in a gas, and put on an absolute scale by the measured Si 2p at 107.3 eV in SiH₄ (as given in Ozaki, arXiv:1607.05544, 2016). A shift uses no measured value. The valence edge of Si is its bulk's, at the layer's middle in the clean stack, in each functional's own bands, and a crystal's includes spin–orbit coupling. Its distance from this cell's last filled level is our DFT code's, with r²SCAN's for PBEsol. A measurement from the Fermi level is higher by that level's height over the edge. Against measurements, this study's HSE06 values (r²SCAN's at metals) were off on average by 0.32 eV (28.4%) in 55 shifts of atoms at interfaces or defects (with the right sign in 50 of the 51 of 0.3 eV or more), 0.33 eV (12.1%) in 16 shifts between layers (with the right sign in 16 of the 16 of 0.3 eV or more) and 0.42 eV (42% of a typical shift of 1 eV) in 38 lines counted from another element's or from a metal's Fermi level. Our marks are 25% with nine right signs in ten for each of the first two groups, and 0.5 eV for the third. By those, the first misses. Without GeO₂'s values, whose miss led us to change Ge's PAW file, the first group was 0.29 eV (26.6%) off, and the first misses. 49 more measured values have no calculated one. A measured peak's assignment to a bonding is itself often inferred, and some were measured on another shell, as Ga's and Ge's 3d. Of the shifts in the first two groups, Si's 36 were 0.20 eV (10.8%) off. As a test of the frozen core, HSE06's shifts between gas molecules were set against all-electron ΔSCF in PySCF: Si 2p was, on average over 5 shifts, 0.26 eV (12%) too large. Each value is one atom's, in one small model, and atoms of one bonding differ by a few tenths of an eV in a glass. The core is frozen but for the hole."], "members": [{"member": "+1.5%: a vacancy of O (built at O204), 2.6 Å into the amorphous SiO₂ from interface 1: Si131, 1.5 Å from the defect's centre, with bonds to three O and one Si", "HSE06": -0.63, "r²SCAN": -0.69, "PBEsol": -0.6}, {"member": "+1.5%: a vacancy of O (built at O204), 2.6 Å into the amorphous SiO₂ from interface 1: Si134, 1.2 Å from the defect's centre, with bonds to three O and one Si", "HSE06": -0.74, "r²SCAN": -0.8, "PBEsol": -0.71}, {"member": "-1.5%: a vacancy of O (built at O204), 2.7 Å into the amorphous SiO₂ from interface 1: Si131, 1.5 Å from the defect's centre, with bonds to three O and one Si", "HSE06": -0.62, "r²SCAN": -0.67, "PBEsol": -0.58}, {"member": "-1.5%: a vacancy of O (built at O204), 2.7 Å into the amorphous SiO₂ from interface 1: Si134, 1.2 Å from the defect's centre, with bonds to three O and one Si", "HSE06": -0.69, "r²SCAN": -0.75, "PBEsol": -0.66}, {"member": "0%: a vacancy of O (built at O204), 2.7 Å into the amorphous SiO₂ from interface 1: Si131, 1.5 Å from the defect's centre, with bonds to three O and one Si", "HSE06": -0.63, "r²SCAN": -0.69, "PBEsol": -0.6}, {"member": "0%: a vacancy of O (built at O204), 2.7 Å into the amorphous SiO₂ from interface 1: Si134, 1.2 Å from the defect's centre, with bonds to three O and one Si", "HSE06": -0.72, "r²SCAN": -0.77, "PBEsol": -0.69}], "agreement": {"margin": 0.1, "all methods": {"on_each_member's_sign": {"agree": 6, "disagree": 0}, "on_each_pair's_order": {"agree": 3, "disagree": 0, "too_close_to_tell": 12}}, "r²SCAN against HSE06": {"on_each_member's_sign": {"agree": 6, "disagree": 0}, "on_each_pair's_order": {"agree": 3, "disagree": 0, "too_close_to_tell": 12}, "mean_difference": -0.0567, "mean_absolute_difference_as_percent_of_the_mean_size": 8.4, "mean_absolute_difference_in_changes_between_members_as_percent_of_their_mean_size": null}, "PBEsol against HSE06": {"on_each_member's_sign": {"agree": 6, "disagree": 0}, "on_each_pair's_order": {"agree": 3, "disagree": 0, "too_close_to_tell": 12}, "mean_difference": 0.0317, "mean_absolute_difference_as_percent_of_the_mean_size": 4.7, "mean_absolute_difference_in_changes_between_members_as_percent_of_their_mean_size": null}}}]}